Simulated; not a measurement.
{"formula": "Y3AgAl8", "space_group": "R3m", "property": "relaxed structure and formation energy", "method": {"name": "r²SCAN", "program": "dft", "known_error": "On alloys and other crystals with few anions or none in our tests, it missed measured formation enthalpies by 0.05 eV per atom and volumes by 1.5% on average. Its competing phases and elements may have used any of our builds. Put on one zero, their energies agreed within 0.13 meV per atom in nine of ten, but about one magnetic run in fifty ended in another state."}, "notes": ["A learned potential took the relaxation's first steps, and DFT finished it. No distortion of lower symmetry was looked for, except any that an order of spins or orbitals brings, so the crystal may be unstable against one.", "The hull is built from a list of measured and predicted phases of these elements, in the same method. Most of those were relaxed by a learned potential and then loosely by DFT, which in a few left the potential's cell as it was.", "In our tests the cohesive energies of 22 transition metals missed by 0.4 eV per atom on average, and a compound carries its elements' errors in proportion.", "The states at the Fermi level are averaged over about 0.1 eV.", "A label such as Y1 counts that element's sites, in the structure's order.", "The formation energy is relative to hcp Y (ferromagnetic in r²SCAN, unlike the real metal; the moments lower that metal by about 40 meV per Y atom), fcc Ag and fcc Al.", "Our list of phases has no other structure of this formula, so none was compared."], "structure": {"cell": {"a": 5.533, "c": 26.727}, "sites": [["Y", "3a", 0, 0, 0], ["Y", "3a", 0, 0, 0.1291], ["Y", "3a", 0, 0, 0.5092], ["Ag", "3a", 0, 0, 0.6424], ["Al", "3a", 0, 0, 0.3151], ["Al", "3a", 0, 0, 0.8155], ["Al", "9b", 0.1649, 0.8351, 0.3994], ["Al", "9b", 0.1678, 0.8322, 0.8982]], "relaxed_in": "r²SCAN", "before_relaxation": {"source": "a calculated one from the Alexandria database", "space_group": "R3m", "cell": {"a": 5.534, "c": 26.945}, "sites": [["Y", "3a", 0, 0, 0], ["Y", "3a", 0, 0, 0.1289], ["Y", "3a", 0, 0, 0.5091], ["Ag", "3a", 0, 0, 0.6378], ["Al", "3a", 0, 0, 0.3152], ["Al", "3a", 0, 0, 0.8154], ["Al", "9b", 0.1653, 0.8347, 0.3992], ["Al", "9b", 0.1679, 0.8321, 0.8981]]}}, "values": {"formation_energy_eV_per_atom": -0.377, "energy_above_hull_meV_per_atom": 108, "cohesive_energy_eV_per_atom": 4.04, "band_gap_eV": 0.0, "states_at_fermi_level_per_eV_per_atom": 0.5, "unenhanced_sommerfeld_coefficient_mJ_per_K2_per_mol_of_atoms": 1.18, "density_g_per_cm3": 4.15, "volume_Å3_per_atom": 19.68, "magnetic_order": "none", "dimensions_of_bonding": 3, "is_polar": true, "nearest_neighbours_Å": {"Al–Al": 2.73, "Ag–Al": 2.91, "Y–Al": 3.14}, "neighbours": {"Y1": "12 Al (3 at 3.16, 3 at 3.23 and 6 at 3.28 Å), 3 Ag at 3.26 Å and 1 Y at 3.45 Å", "Y2": "12 Al (3 at 3.16 and 9 at 3.24 Å) and 4 Y (3 at 3.43 and 1 at 3.45 Å)", "Y3": "12 Al (6 at 3.14, 3 at 3.28 and 3 at 3.33 Å), 3 Y at 3.43 Å and 1 Ag at 3.56 Å", "Ag": "12 Al (3 at 2.91, 3 at 3.20 and 6 at 3.46 Å) and 4 Y (3 at 3.26 and 1 at 3.56 Å)", "Al1": "6 Al (3 at 2.74 and 3 at 2.75 Å), 3 Ag at 3.20 Å and 3 Y at 3.23 Å [icosahedron]", "Al2": "6 Al (3 at 2.73 and 3 at 2.74 Å) and 6 Y (3 at 3.24 and 3 at 3.28 Å) [icosahedron]", "Al3": "6 Al (3 at 2.74, 1 at 2.75 and 2 at 2.80 Å), 1 Ag at 2.91 Å and 5 Y (2 at 3.24, 2 at 3.28 and 1 at 3.33 Å) [icosahedron]", "Al4": "6 Al at 2.73 to 2.79 Å, 4 Y (2 at 3.14 and 2 at 3.16 Å) and 2 Ag at 3.46 Å [icosahedron]"}, "lowest_mixture_of_other_formulas": [{"formula": "YAl3", "space_group": "P6_3/mmc", "share_of_atoms": 0.5, "formation_energy_eV_per_atom": -0.468, "structure_is_from": "the Materials Project"}, {"formula": "Y3Ag2Al7", "space_group": "R-3m", "share_of_atoms": 0.5, "formation_energy_eV_per_atom": -0.5, "structure_is_by_analogy": true}], "energy_above_that_mixture_meV_per_atom": 108}, "notes_on_the_results": {"notes": ["No lower state came from starting with parallel or opposed spins."]}, "run_times": {"relaxation_and_ground_state": ["The learned potential PET-MAD, first guess at the structure, which DFT may not use (12 atoms): 13 s on 4 vCPUs (AMD EPYC).", "r²SCAN single point, 9 runs (12 atoms): from 11 s (49 k-points, spin-polarised) to 37 s (196 k-points, spin-polarised, light settings) on 4 vCPUs (Intel Xeon), summing to 3.6 min.", "r²SCAN single point, 2 runs (24 atoms, 98 k-points, spin-polarised, light settings): 12 to 39 s each on 16 vCPUs.", "r²SCAN relaxation (12 atoms, 196 k-points, 6 steps): 11 s on 16 vCPUs (Intel Xeon).", "r²SCAN single point with band energies (12 atoms, 196 k-points, bands at 98 k-points): 15 s on 16 vCPUs (Intel Xeon).", "Together these used 36 vCPU-minutes."]}}